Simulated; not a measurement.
{"formula": "Pd2ZrAl", "space_group": "Fm-3m", "property": "relaxed structure and ground state", "method": {"name": "PBE+D3", "program": "dft", "in_general": "The crystal is relaxed with density functional theory in a plane-wave PAW code, using PBE+D3, with spin. That is PBE, a GGA functional, with the D3(BJ) correction for dispersion forces. DFT starts from a learned potential's guess (PET-MAD or PET-OMat) where that lies near the starting structure, and from the starting structure too where the guess goes far. A few collinear magnetic orders are tried wherever a moment survives, and the relaxation keeps the starting symmetry unless such an order lowers it. All this is at 0 K, for perfectly ordered crystals, without zero-point energy, spin–orbit coupling or a Hubbard U."}, "structure": {"cell": {"a": 6.384}, "sites": [["Pd", "8c", 0.25, 0.25, 0.25], ["Zr", "4a", 0, 0, 0], ["Al", "4b", 0.5, 0.5, 0.5]], "relaxed_in": "PBE+D3", "starting_structure": "a calculated one from the Materials Project", "before_relaxation": {"space_group": "Fm-3m", "cell": {"a": 6.425}, "sites": [["Pd", "8c", 0.25, 0.25, 0.25], ["Zr", "4a", 0, 0, 0], ["Al", "4b", 0.5, 0.5, 0.5]]}}, "values": {"volume_Å3_per_atom": 16.26, "density_g_per_cm3": 8.45, "formation_energy_eV_per_atom": -0.813, "band_gap_eV": 0.0, "magnetic_order": "none"}, "notes_on_the_results": {"notes": ["Relaxed Pd₂ZrAl: space group Fm-3m, 4 atoms in the primitive cell, 16.26 Å³ per atom, 8.45 g/cm³", "Neighbours: Pd has 4 Zr at 2.76 Å, 4 Al at 2.76 Å and 6 Pd at 3.19 Å. Zr has 8 Pd at 2.76 Å and 6 Al at 3.19 Å. Al has 8 Pd at 2.76 Å and 6 Zr at 3.19 Å.", "Formation energy: −0.813 eV per atom, from fcc Pd (space group Fm-3m), hcp Zr (space group P6_3/mmc) and fcc Al (space group Fm-3m).", "Magnetism: no moments. No lower state came from starting with parallel or opposed spins.", "Band gap (PBE+D3): none, so it is a metal. The density of states at the Fermi level, averaged over about 0.1 eV, is 0.69 per eV per atom."]}, "run_times": {"this_calculation": ["PBE+D3 single point, 7 runs: from 2 s (4 atoms, 5×5×5 k-mesh, spin-polarised) to 25 s (8 atoms, 256 k-points, spin-polarised, light settings) on 4 vCPUs, summing to 71 s.", "PBE+D3 relaxation, 2 runs (4 atoms): 5 s (15×15×15 k-mesh, 4 steps) and 11 s (8×8×8 k-mesh, 5 steps) on 4 vCPUs.", "PBE+D3 single point with band energies (4 atoms, 9×9×9 k-mesh, bands at 132 k-points): 13 s on 4 vCPUs (Intel Xeon).", "s-dftd3, D3 dispersion energies at several volumes (4 atoms): 2 s on 4 vCPUs (AMD EPYC).", "Together these used 6.8 vCPU-minutes."]}}